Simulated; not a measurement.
{"formula": "Sr3ScAl2O8", "space_group": "C2/c", "property": "orbital make-up of the electronic states", "method": {"name": "r²SCAN, with Löwdin's projections of the states", "program": "our DFT code", "known_error": "In our tests on 61 crystals, our DFT code and VASP agreed within 0.05 eV on a centre and 1 point on a share nine times in ten, but another choice of orbitals often changes a share by 10 to 60% of itself, and typically moves a centre by 0.1 eV, or by 0.3 for an early metal's d and 0.7 for a metal's p."}, "notes": ["Our DFT code projects the states on free atoms' orbitals, made orthogonal by Löwdin's method, and our own script averages over energy, so counts and shares are approximate.", "A shell's centre is the mean energy of the middle 80% of its filled states, over all its element's atoms, and its marks are the means around their 10% and 90% points. Its count includes its share of the bonds, so a formally empty shell has one too.", "What a shell has below the lowest energy that is counted, as in the 2s bands of N, O and F, is left out, so its count can be short.", "Energies are from the valence-band top, and states are counted down to −12 eV. A shell may have gaps between its marks, so its centre is a mean and needn't be a level. Weight in a distant band can pull a mark far out, and the centre too.", "The shares of the highest filled and the lowest empty state are means over any states that are degenerate with them. Those within 0.3 eV can differ, since a flatter band nearby can outweigh that state.", "The rest of the states lies in shells that aren't named, such as most elements' outer s, or in no orbital, as between the atoms. Most metals' empty p shells aren't projected on, so their neighbours' counts and shares take in part of that weight.", "The empty d shell of Sr is projected on for the shares, and not for the counts.", "The d shells of Sr and Sc are wide enough to take in part of the neighbours' states, so their weight in the filled states can be too high.", "The remaining notes are on the crystal's structure and ground state.", "Where the moments lie on non-metals, the gap in r²SCAN can be far narrower than a hybrid functional's.", "r²SCAN can choose the wrong magnetic order, or give one to a crystal that really has none."], "caution": "The crystal's structure or ground state is in some doubt; see the notes after the results.", "structure": {"cell": {"a": 17.096, "b": 5.617, "c": 9.734, "beta": 124.39}, "sites": [["Sr", "4e", 0, 0.6862, 0.25], ["Sr", "8f", 0.1697, 0.2292, 0.2505], ["Sc", "4c", 0.25, 0.25, 0], ["Al", "8f", 0.1139, 0.2457, 0.524], ["O", "8f", 0.0054, 0.3314, 0.0748], ["O", "8f", 0.134, 0.0311, 0.9648], ["O", "8f", 0.1702, 0.4588, 0.4773], ["O", "8f", 0.176, 0.2423, 0.7414]], "relaxed_in": "r²SCAN", "starting_structure": "a calculated one from the Alexandria database"}, "values": {"filled_shells": {"Sc 3d": {"electrons_per_atom": 1.2, "centre_eV": -2.36, "lower_mark_eV": -3.8, "upper_mark_eV": -1.2}, "Al 3p": {"electrons_per_atom": 0.7, "centre_eV": -2.66, "lower_mark_eV": -3.4, "upper_mark_eV": -1.3}, "O 2p": {"electrons_per_atom": 5.2, "centre_eV": -1.74, "lower_mark_eV": -3.5, "upper_mark_eV": -0.5}}, "shares_within_0.3_eV_of_the_valence_band_top_percent": {"O 2p": 96, "Sr 4d": 2, "the rest": 2}, "shares_within_0.3_eV_of_the_conduction_band_bottom_percent": {"O 2p": 89, "Sr 4d": 4, "Al 3p": 2, "Sc 3d": 1, "the rest": 5}, "shares_of_the_highest_filled_state_percent": {"O 2p": 98, "Sr 4d": 1, "the rest": 1}, "shares_of_the_lowest_empty_state_percent": {"O 2p": 86, "Sr 4d": 4, "Al 3p": 3, "Sc 3d": 1, "the rest": 6}, "other_spins_edge_below_the_valence_band_top_eV": 0.03, "other_spins_edge_above_the_conduction_band_bottom_eV": 3.86, "top_and_bottom_have_opposite_spins": false}, "ground_state": {"method": "r²SCAN", "program": "our DFT code", "energy_above_hull_meV_per_atom": 60, "magnetic_order": "ferromagnetic", "kind_of_order_is_decided_in_this_method": false}, "notes_on_the_results": {"notes": ["The remaining notes are on the crystal's structure and ground state.", "The crystal's relaxation began in space group P-3m1 with 14 atoms in the primitive cell, and didn't keep that symmetry.", "The magnetic order is undecided, since the lowest states are too close to rank with confidence.", "The gap depends on the order: in r²SCAN and on the same k-points, another state, with opposed spins and no net moment, has a gap that is 0.05 eV wider."]}, "run_times": {"this_property": ["Our DFT code, r²SCAN single point with density of states, 2 runs (56 atoms, 36 k-points, 294-point k-mesh for the density of states, spin-polarised): 11 to 27 min each on 16 vCPUs.", "Of these, the runs added for the analysis of the shells (methods run: r²SCAN) used 2.9 vCPU-hours.", "Of these, the runs added for the analysis of the band edges (methods run: r²SCAN) used 7.2 vCPU-hours.", "A calculation may also rest on runs that weren't added for it."]}}